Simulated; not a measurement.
{"formula": "La2Ag4InSn3", "space_group": "P-4m2", "property": "electric field gradients and quadrupole couplings", "method": {"name": "r²SCAN", "program": "dft", "known_error": "In our tests on 74 crystals, 83 quadrupole couplings of various elements lay typically 10% from the measured ones, and within 25% four times in five, though small ones can be far off."}, "notes": ["The gradients are for atoms at rest. Vzz is the tensor's principal value of largest size. A coupling is the size of eQVzz/h, for the isotope's tabulated quadrupole moment Q (Stone, IAEA, INDC(NDS)-0833, 2021). A site's number counts its element's sites in the structure's order.", "Spin–orbit coupling is left out, which can move the gradients at and beside In and Sn. In our tests it moved some heavy elements' by next to nothing, and Bi's in Bi₂Se₃ by over half."], "structure": {"cell": {"a": 4.55, "c": 11.819}, "sites": [["La", "2g", 0, 0.5, 0.2393], ["Ag", "1a", 0, 0, 0], ["Ag", "1b", 0.5, 0.5, 0], ["Ag", "2g", 0, 0.5, 0.6398], ["In", "1c", 0.5, 0.5, 0.5], ["Sn", "1d", 0, 0, 0.5], ["Sn", "2g", 0, 0.5, 0.8649]], "relaxed_in": "r²SCAN", "starting_structure": "a calculated one from the Alexandria database"}, "values": {"sites": {"La": {"Vzz_1e21_V_per_m2": 6.09, "asymmetry": 0.37, "isotope": "139La", "quadrupole_coupling_size_MHz": 30.3, "highest_NQR_line_MHz": 6.41}, "Ag1": {"Vzz_1e21_V_per_m2": -2.75, "asymmetry": 0.0}, "Ag2": {"Vzz_1e21_V_per_m2": -2.78, "asymmetry": 0.0}, "Ag3": {"Vzz_1e21_V_per_m2": -2.56, "asymmetry": 0.05}, "In": {"Vzz_1e21_V_per_m2": -11.2, "asymmetry": 0.0, "Vzz_axis": "along c", "isotope": "115In", "quadrupole_coupling_size_MHz": 209, "highest_NQR_line_MHz": 34.9}, "Sn1": {"Vzz_1e21_V_per_m2": -13.4, "asymmetry": 0.0}, "Sn2": {"Vzz_1e21_V_per_m2": 3.05, "asymmetry": 0.32}}}, "ground_state": {"method": "r²SCAN", "program": "dft", "energy_above_hull_meV_per_atom": 23, "magnetic_order": "none"}, "notes_on_the_results": {"notes": ["By Löwdin's projections, In's p orbital along the axis of Vzz holds 0.98 electrons, and the two across it 0.70 each on average. These counts move charge from anions to cations, so they compare only between sites with like neighbours, and to about 0.03 electron. In our tests such counts followed large changes of a gradient, but not always those of about 10%.", "At La, Ag1, Ag2, Ag3, Sn1 and Sn2, a coarser mesh of k-points may change the gradient by up to a quarter, or by 0.04 × 10²¹ V/m² where it is small."]}, "run_times": {"this_property": ["r²SCAN single point with electric field gradients, 2 runs (10 atoms): 17 s (768 k-points) and 30 s (1,620 k-points) on 16 vCPUs (AMD EPYC).", "r²SCAN single point (10 atoms, 384 k-points): 46 s on 4 vCPUs (AMD EPYC).", "Together these used 16 vCPU-minutes."]}}